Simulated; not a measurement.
{"formula": "CuAlGeSe4", "space_group": "I-4", "property": "orbital make-up of the electronic states", "method": {"name": "r²SCAN, with Löwdin's projections of the states", "program": "our DFT code", "known_error": "In our tests on 61 crystals, our DFT code and VASP agreed within 0.05 eV on a centre and 1 point on a share nine times in ten, but another choice of orbitals often changes a share by 10 to 60% of itself, and typically moves a centre by 0.1 eV, or by 0.3 for an early metal's d and 0.7 for a metal's p."}, "notes": ["Our DFT code projects the states on free atoms' orbitals, made orthogonal by Löwdin's method, and our own script averages over energy, so counts and shares are approximate.", "A shell's centre is the mean energy of the middle 80% of its filled states, over all its element's atoms, and its marks are the means around their 10% and 90% points. Its count includes its share of the bonds, so a formally empty shell has one too.", "Energies are from the valence-band top, and states are counted down to −12 eV, or −17 for Al 3p, Ge 4s, Ge 4p and Se 4p. A shell may have gaps between its marks, so its centre is a mean and needn't be a level. Weight in a distant band can pull a mark far out, and the centre too.", "The shares of the highest filled and the lowest empty state are means over any states that are degenerate with them. Those within 0.3 eV can differ, since a flatter band nearby can outweigh that state.", "The rest of the states lies in shells that aren't named, such as most elements' outer s, or in no orbital, as between the atoms. Most metals' empty p shells aren't projected on, so their neighbours' counts and shares take in part of that weight.", "These states are calculated without spin–orbit coupling, which would split Se 4p.", "The remaining notes are on the crystal's structure and ground state.", "r²SCAN puts Cu's and Ag's filled d levels too high, so such a compound's gap is typically 0.6 to 1.1 eV too narrow, and can close."], "values": {"filled_shells": {"Cu 3d": {"electrons_per_atom": 9.8, "centre_eV": -1.37, "lower_mark_eV": -2.9, "upper_mark_eV": -0.3}, "Al 3p": {"electrons_per_atom": 1.7, "centre_eV": null, "lower_mark_eV": null, "upper_mark_eV": -1.7}, "Ge 4s": {"electrons_per_atom": 1.3, "centre_eV": -9.64, "lower_mark_eV": -14.4, "upper_mark_eV": -6.1}, "Ge 4p": {"electrons_per_atom": 2.2, "centre_eV": null, "lower_mark_eV": null, "upper_mark_eV": -2.1}, "Se 4p": {"electrons_per_atom": 4.5, "centre_eV": -3.02, "lower_mark_eV": -5.7, "upper_mark_eV": -0.6}}, "shares_within_0.3_eV_of_the_valence_band_top_percent": {"Se 4p": 52, "Cu 3d": 42, "Ge 4p": 1, "Al 3p": 1, "the rest": 3}, "shares_within_0.3_eV_of_the_conduction_band_bottom_percent": {"Se 4p": 51, "Ge 4s": 27, "Al 3p": 5, "Cu 3d": 5, "Ge 4p": 1, "the rest": 12}, "shares_of_the_highest_filled_state_percent": {"Se 4p": 60, "Cu 3d": 36, "the rest": 4}, "shares_of_the_lowest_empty_state_percent": {"Se 4p": 45, "Ge 4s": 26, "Al 3p": 9, "Cu 3d": 5, "the rest": 15}}, "structure": {"cell": {"a": 5.526, "c": 10.735}, "sites": [["Cu", "2a", 0, 0, 0], ["Al", "2c", 0, 0.5, 0.25], ["Ge", "2b", 0, 0, 0.5], ["Se", "8g", 0.2359, 0.2582, 0.6312]], "relaxed_in": "r²SCAN", "starting_structure": "a calculated one from the Materials Project"}, "ground_state": {"method": "r²SCAN", "program": "our DFT code", "energy_above_hull_meV_per_atom": 0, "magnetic_order": "none"}, "notes_on_the_results": {"notes": ["Part of Al 3p lies far down, among the s bands, which pull its lower mark down to −13.7 eV, and can pull its centre too, which comes out at −6.25 eV, so neither is given as a value.", "Part of Ge 4p lies far down, among the s bands, which pull its lower mark down to −13.3 eV, and can pull its centre too, which comes out at −5.67 eV, so neither is given as a value."]}, "run_times": {"this_property": ["Our DFT code, r²SCAN single point with density of states (7 atoms, 5×5×5 k-mesh, 11×11×11 k-mesh for the density of states): 13 s on 16 vCPUs (AMD EPYC)."]}}